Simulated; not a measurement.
{"formula": "VSiTe", "space_group": "P4/nmm", "property": "orbital make-up of the electronic states", "method": {"name": "r²SCAN+rVV10, with Löwdin's projections of the states", "program": "our DFT code", "known_error": "In our tests on 61 crystals, our DFT code and VASP agreed within 0.05 eV on a centre and 1 point on a share nine times in ten, but another choice of orbitals often changes a share by 10 to 60% of itself, and typically moves a centre by 0.1 eV, or by 0.3 for an early metal's d and 0.7 for a metal's p."}, "notes": ["Our DFT code projects the states on free atoms' orbitals, made orthogonal by Löwdin's method, and our own script averages over energy, so counts and shares are approximate.", "A shell's centre is the mean energy of the middle 80% of its filled states, over all its element's atoms, and its marks are the means around their 10% and 90% points. Its count includes its share of the bonds, so a formally empty shell has one too.", "Energies are from the Fermi level, and states are counted down to −17 eV. A shell may have gaps between its marks, so its centre is a mean and needn't be a level. Weight in a distant band can pull a mark far out, and the centre too.", "Densities of states are of both spins, and are converged to about 5%, except beside narrow peaks and in dips. Those at the Fermi level are averaged over about 0.1 eV, so beside a steep edge they take in its tail.", "The rest of the states lies in shells that aren't named, such as most elements' outer s, or in no orbital, as between the atoms. Most metals' empty p shells aren't projected on, so their neighbours' counts and shares take in part of that weight.", "These states are calculated without spin–orbit coupling, which would split Te 5p."], "caution": "The crystal's structure or ground state is in some doubt; see the notes after the results.", "structure": {"origin_choice": 2, "cell": {"a": 3.442, "c": 9.741}, "sites": [["V", "2c", 0.25, 0.25, 0.1914], ["Si", "2a", 0.75, 0.25, 0], ["Te", "2c", 0.25, 0.25, 0.6684]], "relaxed_in": "r²SCAN+rVV10", "starting_structure": "a calculated one from the Alexandria database"}, "values": {"filled_shells": {"V 3d": {"electrons_per_atom": 4.1, "centre_eV": -1.85, "lower_mark_eV": -5.0, "upper_mark_eV": -0.3}, "Si 3p": {"electrons_per_atom": 2.9, "centre_eV": null, "lower_mark_eV": null, "upper_mark_eV": -1.4}, "Te 5s": {"electrons_per_atom": 1.8, "centre_eV": -11.5, "lower_mark_eV": -12.7, "upper_mark_eV": -7.3}, "Te 5p": {"electrons_per_atom": 4.3, "centre_eV": -3.19, "lower_mark_eV": -5.5, "upper_mark_eV": -1.1}}, "states_at_the_fermi_level_per_eV_per_atom": 0.63, "mean_states_per_eV_per_atom_in_ranges_from_the_fermi_level": {"−1.5 to 0 eV": 0.64, "−0.3 to 0 eV": 0.62, "0 to 0.3 eV": 0.6, "0 to 1.5 eV": 0.57}, "shares_at_the_fermi_level_percent": {"V 3d": 80, "Te 5p": 9, "Si 3p": 6, "Te 5s": 1, "the rest": 5}, "states_at_the_fermi_level_per_eV_per_atom_of_its_element": {"V 3d": 1.52, "Si 3p": 0.11, "Te 5s": 0.01, "Te 5p": 0.17}}, "ground_state": {"method": "r²SCAN+rVV10", "program": "our DFT code", "energy_above_hull_meV_per_atom": 150, "magnetic_order": "antiferromagnetic"}, "notes_on_the_results": {"notes": ["Part of Si 3p lies far down, among the s bands, which pull its lower mark down to −9.8 eV, and can pull its centre too, which comes out at −4.35 eV, so neither is given as a value.", "Within 1.5 eV of the Fermi level the density of states, per eV and atom and averaged over about 0.1 eV, is highest (1.28) at the upper end of that range. Within 1.5 eV of the Fermi level it is lowest (0.19) at +0.70 eV.", "The remaining notes are on the crystal's structure and ground state.", "DFT often gives a metal weak moments that the real one lacks, so this one's may not be real."]}, "run_times": {"this_property": ["Our DFT code, r²SCAN+rVV10 single point with density of states (12 atoms, 196 k-points, 1,372-point k-mesh for the density of states, spin-polarised): 2.3 min on 16 vCPUs (Intel Xeon)."]}}